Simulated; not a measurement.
{"property": "binding energies and charge levels of a defect pair", "host": "monoclinic HfO₂", "formula": "HfO2", "space_group": "P2_1/c", "defect": "Ba on a site of Hf next to Ti on a site of Hf", "symbol": "Ba_Hf–Ti_Hf", "method": "The defects' values and the gaps are calculated by DFT, and not measured. The main ones are the hybrid HSE06's, with PBE0's and r²SCAN's beside them where those were obtained. The program is the DFT code, a plane-wave PAW code, at 420 eV, with one mean-value k-point in each supercell. In every functional the cell is held at r²SCAN's lattice, and the host's sites and the distances between them are r²SCAN's. At each charge r²SCAN relaxed many starts in the small cell (sites, bonds made or broken, spins and random moves), and the best of those in the main cell. HSE06 then relaxed the best few at the charges that might be stable, with further starts where a carrier might settle on one atom. PBE0, whose gap is wider, relaxed HSE06's lowest states again. Charged cells have Kumagai and Oba's correction (Phys. Rev. B 89, 195205), by our own code, with the static permittivity. Band edges are the perfect crystal's in the same functional, a hybrid's from a coarse mesh plus r²SCAN's change to a fine one, and they aren't shifted to the measured gap. As a check of the size, r²SCAN's lowest structures were relaxed again in the large cell. There is no spin–orbit coupling, dispersion term or vibrational energy. Each run's spin is collinear and fixed. Open shells with no net spin were tried only on dangling bonds in a covalent crystal, or where some moments had turned over by themselves. Holes on separate anions were mostly tried only with parallel spins, so their net spin is undecided.", "known_error": "Against 60 measured levels of pairs, most of them in Si and none a deep one in an oxide, this method's HSE06 missed by 0.09 eV on average and by at most 0.42, so close levels or spins may be in the wrong order, and 14 of the 60 came out metastable or at or beyond a band's edge. Against 18 measured binding energies HSE06 missed by 0.21 eV on average and by at most 0.74, nearly always binding too strongly. Other functionals' values weren't checked against measurements. Levels in wide-gap oxides and nitrides are probably less sure, since they move with the share of exact exchange. The large cell moved about 95% of r²SCAN's levels and bindings by 0.09 eV or less, though it tends to move a layered host's further. Searching 61 defects again, with three times the random moves, found a lower state in HSE06 for 5 of them, by 0.2 to 0.5 eV, and at 7 of 183 stable charges.", "definitions": "The two parts are nearest neighbours of their kinds of site, and an interstitial lies beside its partner or on an atom beside it. A binding energy is the separate parts' energy less the pair's, so it's positive where they attract. At a fixed charge the parts share it in the cheapest way that their counted states allow, which may leave a hole (h⁺) or an electron (e⁻) to the crystal. At a given Fermi level each has its own stable charge, and electrons come and go at that level. A neutral defect is the lowest of its neutral state and its charged ones with their carriers given to the crystal, at the band's edge or self-trapped. Each charge has the lowest sites, shape and spin that were found for it, so a level may join states on unlike sites. Levels are thermodynamic. Stable charges, structures and unlabelled values are HSE06's. A level at or just beyond an edge is of a localised state, and may lie inside the real gap, above all where HSE06's is too narrow. Another functional's values are for the same charges, from its own valence band, and may lie outside its own gap. They're left out where no such state was obtained in it, or its lowest isn't counted. A state isn't counted if a carrier has over 30% of its weight spread on the far half of the atoms, so shallow, hydrogen-like levels are missing, and such a donor or acceptor shows as charged across the gap. Nor is one in which the host breaks down at an extreme charge, by joining its anions with more holes than the parts bring or by further atoms leaving their sites, though most that have a milder charge's shape do count, as do most pairs with v_O at +2. Such states weren't searched in full. A state's energy is its cell's less the perfect cell's, with its electrons exchanged at the valence band's top and no reservoir for its atoms. Its nearest atoms are in Å from its middle. An atom's moment is the spin in its share of the cell, which can be a neighbour's dangling bond's. A small v is a vacancy.", "notes_with_values_in_HSE06_unless_they_name_another_method": ["Some of these results are doubtful; see the notes after them."], "band_gap_eV": {"HSE06": 5.69, "PBE0": 6.45, "r2SCAN": 4.59}, "binding_energies": {"at_fixed_charge": [{"reaction": "Ba_Hf(0) + Ti_Hf(0) → Ba_Hf–Ti_Hf(0)", "binding_eV": {"HSE06": 1.06, "PBE0": 1.06, "r2SCAN": 1.0, "r2SCAN_in_the_large_cell": 0.99}}, {"reaction": "Ba_Hf(-2) + Ti_Hf(0) → Ba_Hf–Ti_Hf(-2)", "binding_eV": {"HSE06": 0.79, "PBE0": 0.8, "r2SCAN": 0.73, "r2SCAN_in_the_large_cell": 0.71}}, {"reaction": "Ba_Hf(-2) + Ti_Hf(-1) → Ba_Hf–Ti_Hf(-3)", "binding_eV": {"HSE06": 0.04, "PBE0": 0.04, "r2SCAN": 0.04, "r2SCAN_in_the_large_cell": 0.01}}], "by_fermi_level_in_HSE06": [{"fermi_level": "the host's own trapped hole's", "reaction": "Ba_Hf(+1) + Ti_Hf(+1) + 2 e⁻ → Ba_Hf–Ti_Hf(0)", "binding_eV": {"HSE06": 0.25}}, {"fermi_level": "mid-gap", "reaction": "Ba_Hf(-2) + Ti_Hf(0) → Ba_Hf–Ti_Hf(-2)", "binding_eV": {"HSE06": 0.79}}, {"fermi_level": "the conduction band's bottom", "reaction": "Ba_Hf(-2) + Ti_Hf(-2) → Ba_Hf–Ti_Hf(-3) + e⁻", "binding_eV": {"HSE06": -0.34}}], "between_neutral_defects_in_HSE06": {"binding_eV": {"HSE06": 1.06}, "with_their_carriers_in_the_crystal": []}, "further_apart_in_r2SCAN": {"charge": -2, "about": "Some pairings beyond nearest neighbours, on the nearest pair's kinds of site, each relaxed once at its spin, with no search. A negative energy means that it's bound more strongly.", "pairings": [{"sites_apart_Å": 4.54, "energy_above_the_nearest_pair_eV": {"r2SCAN": 0.75}}]}}, "stable_charges_in_HSE06": [0, -2, -3], "charge_transition_levels": [{"transition": "(0/-2)", "above_valence_band_eV": {"HSE06": 1.7, "PBE0": 2.09, "r2SCAN": 0.93, "r2SCAN_in_the_large_cell": 0.95}, "below_conduction_band_in_HSE06_eV": 3.99}, {"transition": "(-2/-3)", "above_valence_band_eV": {"HSE06": 4.49, "PBE0": 4.87, "r2SCAN": 4.02, "r2SCAN_in_the_large_cell": 4.03}, "below_conduction_band_in_HSE06_eV": 1.2}], "levels_of_metastable_charges_between": [{"transition": "(0/-1)", "above_valence_band_eV": {"HSE06": 1.85, "r2SCAN": 0.92}, "below_conduction_band_in_HSE06_eV": 3.84}, {"transition": "(-1/-2)", "above_valence_band_eV": {"HSE06": 1.56, "r2SCAN": 0.94}, "below_conduction_band_in_HSE06_eV": 4.13}], "parts_alone": {"Ba_Hf": {"stable_charges_in_HSE06": [1, 0, -2], "charge_transition_levels": [{"transition": "(+1/0)", "above_valence_band_eV": {"HSE06": 0.71, "r2SCAN": 0.14}, "below_conduction_band_in_HSE06_eV": 4.97}, {"transition": "(0/-2)", "above_valence_band_eV": {"HSE06": 1.57, "PBE0": 1.95, "r2SCAN": 0.79, "r2SCAN_in_the_large_cell": 0.81}, "below_conduction_band_in_HSE06_eV": 4.12}], "levels_of_metastable_charges_between": [{"transition": "(0/-1)", "above_valence_band_eV": {"HSE06": 1.62, "PBE0": 2.01, "r2SCAN": 0.71, "r2SCAN_in_the_large_cell": 0.7}, "below_conduction_band_in_HSE06_eV": 4.06}, {"transition": "(-1/-2)", "above_valence_band_eV": {"HSE06": 1.51, "PBE0": 1.89, "r2SCAN": 0.88, "r2SCAN_in_the_large_cell": 0.92}, "below_conduction_band_in_HSE06_eV": 4.18}]}, "Ti_Hf": {"stable_charges_in_HSE06": [1, 0, -1, -2], "charge_transition_levels": [{"transition": "(+1/0)", "above_valence_band_eV": {"HSE06": 0.31, "PBE0": 0.69}, "below_conduction_band_in_HSE06_eV": 5.38}, {"transition": "(0/-1)", "above_valence_band_eV": {"HSE06": 3.74, "PBE0": 4.12, "r2SCAN": 3.33, "r2SCAN_in_the_large_cell": 3.33}, "below_conduction_band_in_HSE06_eV": 1.95}, {"transition": "(-1/-2)", "above_valence_band_eV": {"HSE06": 5.31, "PBE0": 5.71, "r2SCAN": 4.45, "r2SCAN_in_the_large_cell": 4.45}, "below_conduction_band_in_HSE06_eV": 0.38}]}}, "states": [{"method": "HSE06", "charge": 0, "stable_for_fermi_levels_eV": [0.0, 1.7], "net_spin_μB": 0, "structure": "One O lies between the sites, with 1 O at 1.44 Å, 1 Ti at 1.99 Å, 2 Hf at 2.19 to 2.82 Å and 1 Ba at 2.70 Å. One Ba lies 0.61 Å from a 7-fold site of Hf, with 8 O at 2.35 to 3.01 Å. One Ti lies 0.46 Å from a 7-fold site of Hf, with 6 O at 1.82 to 2.19 Å. A 3-fold site of O is empty, 1.22 Å from the O, 1.49 Å from the Ba and 2.43 Å from the Ti.", "energy_eV": {"HSE06": 22999.978}, "of_which_Kumagai_Oba_correction_eV": 0, "nearest_atoms": ["O -0.84 -0.02 -0.61", "Ba 1.50 1.12 0.13", "Ti -0.92 -1.48 0.74", "O -2.10 0.04 -1.29", "O 0.76 -2.16 0.69", "O -1.96 -2.71 1.68", "O -0.09 -0.42 2.16", "O -1.61 -2.51 -0.88", "O -2.46 -0.09 1.43", "Hf -0.49 1.13 -2.44", "O 0.83 3.29 0.72", "O 2.81 -0.22 1.61", "O 1.18 2.10 -2.19", "O 3.20 -0.24 -1.23", "O -1.50 2.58 -1.00", "O 3.16 2.55 1.75", "O 0.70 -0.48 -2.87", "Hf -3.12 1.50 0.06", "O 3.61 2.62 -1.08"], "next_state_found": {"method": "HSE06", "higher_by_eV": {"HSE06": 0.95}, "net_spin_μB": 2, "structure": "One Ba lies 0.48 Å from a 7-fold site of Hf, with 9 O at 2.38 to 3.34 Å. One Ti lies 0.32 Å from a 7-fold site of Hf, with 6 O at 1.84 to 2.19 Å. Those two atoms are 3.62 Å apart. Its largest moments, in μB, are 0.71 on O, 0.58 on O and 0.37 on O."}}, {"method": "HSE06", "charge": -1, "stable_for_fermi_levels_eV": null, "net_spin_μB": 1, "structure": "One Ba lies 0.49 Å from a 7-fold site of Hf, with 8 O at 2.35 to 3.15 Å. One Ti lies 0.33 Å from a 7-fold site of Hf, with 6 O at 1.84 to 2.18 Å. Those two atoms are 3.60 Å apart. Its largest moments, in μB, are 0.59 on O and 0.36 on O.", "energy_eV": {"HSE06": 23001.826}, "of_which_Kumagai_Oba_correction_eV": 0.22}, {"method": "HSE06", "charge": -2, "stable_for_fermi_levels_eV": [1.7, 4.49], "net_spin_μB": 0, "structure": "One Ba lies 0.37 Å from a 7-fold site of Hf, with 8 O at 2.35 to 3.27 Å. One Ti lies on a 7-fold site of Hf, with 6 O at 1.74 to 2.15 Å. Those two atoms are 3.63 Å apart.", "energy_eV": {"HSE06": 23003.381}, "of_which_Kumagai_Oba_correction_eV": 0.623, "nearest_atoms": ["Ba 1.27 1.27 -0.23", "Ti -1.27 -1.27 0.23", "O -0.71 0.00 -0.81", "O 0.35 -2.22 0.40", "O -0.54 -0.44 1.90", "O -2.03 -2.45 -1.27", "O -2.44 -2.68 1.29", "O -2.87 -0.06 1.01", "O 0.39 3.37 0.38", "O 2.40 -0.21 1.28", "O 0.66 2.15 -2.50", "O 2.81 -0.24 -1.63", "O 2.76 2.63 1.43", "O 3.20 2.67 -1.45", "O -2.83 0.16 -1.87"], "next_state_found": {"method": "HSE06", "higher_by_eV": {"HSE06": 0.18}, "net_spin_μB": 0, "structure": "One Ti lies 0.33 Å from a 7-fold site of Hf, with 6 O at 1.77 to 2.55 Å. One Ba lies 0.37 Å from a 7-fold site of Hf, with 8 O at 2.35 to 3.12 Å. Those two atoms are 3.24 Å apart."}}, {"method": "HSE06", "charge": -3, "stable_for_fermi_levels_eV": [4.49, 5.69], "net_spin_μB": 1, "structure": "One Ba lies 0.34 Å from a 7-fold site of Hf, with 8 O at 2.37 to 3.37 Å. One Ti lies on a 7-fold site of Hf, with 6 O at 1.83 to 2.24 Å. Those two atoms are 3.64 Å apart. Its largest moments, in μB, are 0.90 on Ti.", "energy_eV": {"HSE06": 23007.87}, "of_which_Kumagai_Oba_correction_eV": 1.212, "nearest_atoms": ["Ba 1.31 1.24 -0.24", "Ti -1.31 -1.24 0.24", "O -0.79 0.21 -0.74", "O 0.44 -2.22 0.39", "O -0.56 -0.46 1.99", "O -2.45 -2.70 1.29", "O -2.05 -2.55 -1.36", "O -2.98 -0.02 1.08", "O 0.38 3.33 0.38", "O 2.41 -0.23 1.29", "O 0.66 2.13 -2.50", "O 2.81 -0.27 -1.63", "O 2.76 2.61 1.44", "O 3.21 2.65 -1.46", "O -2.88 0.10 -1.87"], "next_state_found": {"method": "HSE06", "higher_by_eV": {"HSE06": 0.27}, "net_spin_μB": 1, "structure": "One Ba lies on a 7-fold site of Hf, with 8 O at 2.35 to 3.36 Å. One Ti lies on a 7-fold site of Hf, with 7 O at 1.90 to 2.70 Å. Those two atoms are 3.26 Å apart. Its largest moments, in μB, are 0.88 on Ti."}}, {"method": "HSE06", "charge": -4, "stable_for_fermi_levels_eV": null, "net_spin_μB": 2, "structure": "One Ba lies 0.43 Å from a 7-fold site of Hf, with 8 O at 2.37 to 3.27 Å. One Ti lies on a 7-fold site of Hf, with 7 O at 2.08 to 2.54 Å. Those two atoms are 3.60 Å apart. Of the host's other atoms, these have drawn together: O–Hf from 3.57 to 2.43 Å. Its largest moments, in μB, are 1.62 on Ti.", "energy_eV": {"HSE06": 23013.8}, "of_which_Kumagai_Oba_correction_eV": 1.98}, {"method": "HSE06", "charge": -6, "stable_for_fermi_levels_eV": null, "net_spin_μB": 0, "structure": "One Ba lies 0.44 Å from a 7-fold site of Hf, with 7 O at 2.38 to 2.74 Å. One Ti lies 0.50 Å from a 7-fold site of Hf, with 7 O at 2.08 to 2.47 Å and 1 Hf at 2.78 Å. Those two atoms are 3.37 Å apart. Of the host's other atoms, these have drawn together: O–Hf from 3.57 to 2.31 Å.", "energy_eV": {"HSE06": 23027.485}, "of_which_Kumagai_Oba_correction_eV": 3.926}], "search": {"charges_tried": [-6, -5, -4, -3, -2, -1, 0, 1, 2], "r2SCAN_relaxations_in_the_small_cell": 474, "r2SCAN_relaxations_in_the_main_cell": 79, "HSE06_relaxations": 49}, "host_crystal": {"lattice": "relaxed in r²SCAN", "primitive_cell_Å": ["5.1140 0.0000 -0.0063", "0.0000 5.1815 0.0000", "-0.8642 0.0000 5.2243"], "atoms_Å": ["Hf 0.8923 0.2168 1.5230", "Hf 3.3574 4.9648 3.6950", "Hf 3.7896 2.8075 1.0828", "Hf 0.4602 2.3740 4.1351", "O -0.1845 3.8465 2.7241", "O 4.4343 1.3350 2.4938", "O 4.0022 1.2557 5.1060", "O 0.2476 3.9258 0.1120", "O 1.6318 0.8613 3.4243", "O 2.6180 4.3202 1.7937", "O 2.1859 3.4521 4.4058", "O 2.0639 1.7294 0.8121"], "static_permittivity_in_r2SCAN_xx_yy_zz": [19.8, 18.3, 15.0], "supercells": {"small": {"atoms": 96, "nearest_image_Å": 10.6}, "main": {"atoms": 144, "nearest_image_Å": 12.4, "matrix": [[-1, 2, -1], [1, 2, 1], [2, -1, -1]], "k_point": [0.23, -0.23, -0.208]}, "large": {"atoms": 288, "nearest_image_Å": 15.9}}}, "notes_on_the_results": {"notes_with_values_in_HSE06_unless_they_name_another_method": ["Ba_Hf–Ti_Hf(0) has more of the host's atoms off their sites than at -2, so its further carriers may be held by the rearranged host as much as by the defect.", "Ba_Hf–Ti_Hf(+1) has a state in which atoms of the host have joined or left their sites to take the further holes, which isn't counted. It would lie under the less positive charges for a Fermi level below 0.69 eV.", "Ba_Hf–Ti_Hf(+2) has a state in which atoms of the host have joined or left their sites to take the further holes, which isn't counted. It would lie under the less positive charges for a Fermi level below 0.49 eV.", "Ba_Hf(+1) has more of the host's atoms off their sites than at -2, so its further carriers may be held by the rearranged host as much as by the defect.", "Ba_Hf(+1) wasn't searched in full, and its shape wasn't carried to further charges or to pairs, so a pair's binding against it may be too weak.", "Ba_Hf(0) has more of the host's atoms off their sites than at -2, so its further carriers may be held by the rearranged host as much as by the defect.", "Ba_Hf(+2) has a state in which atoms of the host have joined or left their sites to take the further holes, which isn't counted. It would lie under the less positive charges for a Fermi level below 0.75 eV.", "In HSE06 the host traps a hole by itself, 0.10 eV from the band's edge, so a further one that a defect holds no more than 0.05 eV deeper isn't counted."]}, "run_times": ["search of many r²SCAN relaxations, four at a time, in the small cell, 12 runs (96 atoms): 1,597 to 6,113 s each on 16 vCPUs (AMD EPYC, Intel Xeon).", "r²SCAN relaxation, in the main cell, 81 runs: 79 to 534 s each on 8 vCPUs (AMD EPYC, Intel Xeon).", "HSE06 band edges, in the primitive cell (12 atoms): 17 s on 32 vCPUs (AMD EPYC).", "r²SCAN band edges, in the primitive cell, 2 runs (12 atoms): 8 to 42 s each on 32 vCPUs (AMD EPYC).", "HSE06 relaxation, in the main cell, 50 runs: 7 to 83 s each on one H100.", "r²SCAN relaxation, in the large cell: 94 s on 32 vCPUs (AMD EPYC).", "r²SCAN relaxation, in the large cell, 4 runs: 7 to 16 s each on one H100.", "PBE0 relaxation, in the main cell, 5 runs: 6 to 23 s each on one H100.", "PBE0 band edges, in the primitive cell (12 atoms): 15 s on 32 vCPUs (AMD EPYC)."]}